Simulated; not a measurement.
{"material": "Cmcm YGe(010) on Pnma GeSe(100)", "family": "metals on semiconductors and insulators", "design": {"substrate": "GeSe", "film": "YGe", "fit": 1}, "method": "One abrupt interface between two stoichiometric slabs in vacuum, at 0 K, with the film strained to the substrate. Indices are on the axes of each space group's standard setting. Each crystal was relaxed beforehand in r²SCAN+rVV10 in VASP. The learned potential PET-MAD ranked its faces and endings, and with D3 chose the arrangement, and but for magnetic metals and some other magnets set the film's thinning and inner displacements and each slab's far face, which DFT holds as they are. r²SCAN+rVV10 in our DFT code (PAW, 480 eV, dipole correction) relaxed up to 6 Å on each side of the interface, and the same atoms of each slab alone, for up to three pairs of endings. The values are those of the pair with the highest work of separation less the cost of its two cuts, which is the potential's less what the bare slabs gain in DFT. Band edges are those of the unstrained bulk crystals in HSE06, plus any spin–orbit shift from r²SCAN in VASP, lined up by the atoms' potentials in each slab's middle, and followed to the interface along any field there.", "check_against_measurements": {"summary": "The barriers were compared with published measurements on 249 pairs, whatever face was measured and with a pair's two barriers related by its measured gap, and were 0.45 eV off for electrons and 0.53 for holes (root mean square), with the largest misses on wide gaps. Their differences between two substrates under one metal beat predicting none, though for electrons only narrowly without the gaps of over 5 eV, but those between two metals on one substrate didn't: they were 0.44 eV off against 0.38, though 70% of those measured at 0.2 eV or more had the right sign. The works were compared with those of 62 pairs, mostly from liquid drops on ceramics or glass and then raised by 28% (the median by which the solid metals' calculated surface energies exceed their liquids' measured surface tensions), and were 0.76 J/m² too high on average, most of all on nitrides, SiC and diamond, and their differences were worse than predicting none (1.04 against 0.54 J/m²). The dipole is unchecked. Where two metals' barriers were calculated to differ by 0.65 eV or more, the measured difference was typically a third of that, so a ranking of metals is the calculation's, and may not hold in real contacts. The 25 electron barriers that were calculated at 0.6 eV or less, with 1.5 eV or more for holes, were 0.5 eV too low on average. About a fifth of the library was added after this comparison: most of its magnets, ordered alloys and semimetals, every crystal of over 24 atoms, and those with Pr, Nd or a noble gas. Eleven electron barriers with those metals, seven of them Cr's, were then 0.77 eV off, or 0.43 without Cr on BN, which was 2.2 eV too low. Three more were stopped unfinished.", "properties": {"electron barrier": {"bar": "missed, with an error in a change of substrate of 0.63 eV, against a bar of 0.40 and 1.31 for predicting no change", "least_change_taken_as_resolved": "0.65 eV"}, "hole barrier": {"bar": "missed, with an error in a change of substrate of 0.80 eV, against a bar of 0.40 and 1.71 for predicting no change", "least_change_taken_as_resolved": "0.8 eV"}}, "failed": {"a barrier's change between two metals on one substrate": "an error of 0.44 eV, against a bar of 0.40 and 0.38 for predicting no change", "work of separation": "an error in a change of 1.04 J/m², against a bar of 0.45 and 0.54 for predicting no change"}}, "known_limit": "Against measurements of liquid metals on crystals with a gap, this method's works of separation did worse than predicting no change. They are those of ideal, clean faces, and can be many times the measured ones, above all on diamond, SiC and nitrides.", "warnings": ["Nothing tests how far the two crystals would react in time, or whether this interface could be grown. Other faces, endings or oxygen contents can give very different values."], "caution": "Some of these results are doubtful; see the notes after them.", "substrate": {"formula": "GeSe", "space_group": "Pnma", "lattice_lengths_A": [10.904, 3.785, 4.571], "face": "(100)", "cells_in_the_ending": 1, "outer_planes_before_relaxing": "GeSe, GeSe at 2.6 Å", "on_the_relaxed_bare_face": "each element's outermost atom lies at a depth of 0.0 Å for Ge and 0.2 Å for Se", "hse06_gap_eV": 1.33, "r2scan_rvv10_gap_without_spin_orbit_coupling_eV": 1.04, "spin_orbit_coupling_included": true, "bare_ionisation_energy_eV": 4.97, "bare_electron_affinity_eV": 3.64}, "film": {"formula": "YGe", "space_group": "Cmcm", "lattice_lengths_A": [4.276, 10.685, 3.942], "face": "(010)", "cells_in_the_ending": 1, "outer_planes_before_relaxing": "Y, Ge at 0.6 Å, Ge at 2.4 Å, Y at 3.0 Å", "on_the_relaxed_bare_face": "each element's outermost atom lies at a depth of 0.0 Å for Y and 0.4 Å for Ge", "note": "The lattice lengths are the unstrained crystal's, and the bare levels the strained film's.", "bare_work_function_eV": 2.65}, "fit": "4 cells of YGe(010) on 4 of GeSe(100), with [102] along [021], in 69.2 Å² and 128 atoms; the film is strained by +4.2% and −1.5% in the plane and −0.2% along its normal", "values": {"electron_barrier_eV": 0.44, "hole_barrier_eV": 0.89, "work_of_separation_J_per_m2": 1.41, "shortest_distance_across_A": 2.46, "interface_dipole_eV": -1.43}, "standard_errors": {}, "definitions": {"electron_barrier_eV": "The substrate's conduction edge less the Fermi level.", "hole_barrier_eV": "The Fermi level less the substrate's valence edge.", "work_of_separation_J_per_m2": "The energy to part the interface into two relaxed slabs, with the film still strained.", "shortest_distance_across_A": "The shortest distance between an atom of the substrate and one of the film.", "interface_dipole_eV": "How far joining raises the film's levels against the substrate's, from where a common vacuum level puts them."}, "search": ["the learned potential PET-MAD, with D3's dispersion, relaxed 32 placings of 2 pairs of endings, and has a work of separation of 1.45 J/m² for this one", "GeSe ends, before relaxing and in one cell of its face, in GeSe, GeSe at 2.6 Å", "YGe ends, before relaxing and in one cell of its face, in Y, Ge at 0.6 Å, Ge at 2.4 Å, Y at 3.0 Å"], "other_endings": ["in the same DFT with YGe ending in Ge, Y at 0.6 Å, Y at 3.0 Å, which ranks 0.58 J/m² behind: electron barrier 0.52 eV, hole barrier 0.81 eV, dipole +0.26 eV and work of separation 0.80 J/m², with a bare work function of 4.42 eV for YGe and Ge–Se nearest across (its joined cell's furthest atom, of Se, moved 1.04 Å)"], "bonding": "shortest distance across 2.46 Å (Ge–Ge, the film's atom first); contacts within 1.17 times their covalent radii and 0.7 Å of both atoms' shortest: Ge–Ge 2.9 per nm² at 2.46–2.49 Å, Y–Se 10.1 per nm² at 2.82–3.03 Å, Y–Ge 8.7 per nm² at 2.84–3.10 Å", "structure": {"cell_A": [[7.571, 4.571, 0.0], [-7.571, 4.571, 0.0], [0.0, 0.0, 53.76]], "symbols": "Ge Se Se Ge Ge Se Se Ge Ge Se Se Ge Ge Se Se Ge Ge Se Se Ge Ge Se Se Ge Ge Se Se Ge Ge Se Se Ge Ge Se Se Ge Ge Se Se Ge Ge Se Se Ge Ge Se Se Ge Ge Se Se Ge Ge Se Se Ge Ge Se Se Ge Ge Se Se Ge Ge Se Se Ge Ge Se Se Ge Ge Se Se Ge Ge Se Se Ge Y Ge Ge Y Y Ge Ge Y Y Ge Ge Y Y Ge Ge Y Y Ge Ge Y Y Ge Ge Y Y Ge Ge Y Y Ge Ge Y Y Ge Ge Y Y Ge Ge Y Y Ge Ge Y Y Ge Ge Y", "substrate_atoms": 80, "positions_from_the_learned_potential_A": [[-0.95, 7.39, 6.61], [4.73, 4.54, 6.82], [-0.95, 6.83, 9.08], [-2.84, 5.12, 9.29], [6.62, 4.04, 12.12], [-2.84, 6.91, 12.39], [-0.95, 4.62, 14.62], [-2.84, 6.33, 14.89], [-0.95, 7.39, 17.57], [4.73, 4.52, 17.84], [-0.95, 6.81, 20.07], [-2.84, 5.1, 20.34], [6.62, 4.04, 23.03], [-2.84, 6.91, 23.29], [-0.95, 4.62, 25.52], [-2.84, 6.33, 25.79], [-1.06, 7.78, 27.94], [4.78, 4.66, 28.89], [-0.83, 6.65, 30.9], [-3.08, 5.24, 31.19], [2.83, 2.82, 6.61], [0.94, 4.54, 6.82], [2.84, 2.26, 9.08], [-6.63, 5.12, 9.29], [2.84, 4.04, 12.12], [0.95, 2.34, 12.39], [-4.73, 4.62, 14.62], [0.95, 1.75, 14.89], [2.84, 2.82, 17.57], [0.95, 4.52, 17.84], [2.84, 2.23, 20.07], [-6.62, 5.1, 20.34], [2.84, 4.04, 23.03], [0.95, 2.34, 23.29], [-4.73, 4.62, 25.52], [0.95, 1.75, 25.79], [2.94, 2.99, 28.56], [1.01, 4.61, 28.72], [2.77, 2.4, 31.14], [1.01, 8.52, 31.21], [2.83, 7.39, 6.61], [-6.63, 4.54, 6.82], [2.84, 6.83, 9.08], [0.94, 5.12, 9.29], [-4.73, 4.04, 12.12], [0.95, 6.91, 12.39], [2.84, 4.62, 14.62], [0.95, 6.33, 14.89], [2.84, 7.39, 17.57], [-6.62, 4.52, 17.84], [2.84, 6.81, 20.07], [0.95, 5.1, 20.34], [-4.73, 4.04, 23.03], [0.95, 6.91, 23.29], [2.84, 4.62, 25.52], [0.95, 6.33, 25.79], [-4.65, 2.88, 28.45], [-6.6, 4.59, 28.79], [2.96, 6.98, 31.09], [0.72, 4.74, 31.2], [-0.95, 2.82, 6.61], [-2.84, 4.54, 6.82], [-0.95, 2.26, 9.08], [4.73, 5.12, 9.29], [-0.95, 4.04, 12.12], [-2.84, 2.34, 12.39], [6.62, 4.62, 14.62], [-2.84, 1.75, 14.89], [-0.95, 2.82, 17.57], [-2.84, 4.52, 17.84], [-0.95, 2.23, 20.07], [4.73, 5.1, 20.34], [-0.95, 4.04, 23.03], [-2.84, 2.34, 23.29], [6.62, 4.62, 25.52], [-2.84, 1.75, 25.79], [-0.94, 2.88, 28.69], [-2.83, 4.65, 28.76], [-0.85, 2.78, 31.33], [5.54, 4.85, 32.09], [1.8, 2.94, 47.15], [-1.04, 2.36, 46.75], [-0.1, 4.08, 44.91], [0.85, 1.22, 44.32], [-0.09, 4.08, 41.95], [-2.93, 3.51, 41.38], [1.8, 2.94, 39.57], [-1.04, 2.37, 39.0], [-1.99, 5.2, 36.61], [-1.02, 2.41, 36.07], [-0.05, 4.15, 34.29], [0.78, 1.31, 33.36], [-1.99, 5.22, 47.15], [-4.83, 4.65, 46.75], [-3.88, 6.37, 44.91], [-2.93, 3.51, 44.32], [-3.88, 6.36, 41.95], [0.86, 1.22, 41.38], [-1.98, 5.22, 39.57], [-4.82, 4.65, 39.0], [1.8, 2.95, 36.56], [-4.82, 4.65, 36.05], [-3.88, 6.33, 34.33], [-2.89, 3.36, 33.41], [-0.1, 8.65, 47.15], [4.64, 3.51, 46.75], [5.58, 5.23, 44.91], [-1.04, 6.94, 44.32], [5.59, 5.22, 41.95], [2.75, 4.65, 41.38], [-0.09, 8.65, 39.57], [4.64, 3.51, 39.0], [3.69, 6.36, 36.59], [4.63, 3.44, 36.12], [5.57, 5.22, 34.51], [-1.05, 7.01, 33.69], [3.69, 6.37, 47.15], [0.85, 5.79, 46.75], [1.8, 7.51, 44.91], [2.75, 4.65, 44.32], [1.8, 7.51, 41.95], [-1.04, 6.94, 41.38], [3.69, 6.37, 39.57], [0.86, 5.79, 39.0], [-0.08, 8.68, 36.64], [0.85, 5.82, 36.05], [1.8, 7.54, 34.31], [2.83, 4.63, 33.28]], "relaxed_positions_A": [[-0.95, 7.39, 6.61], [4.73, 4.54, 6.82], [-0.95, 6.83, 9.08], [-2.84, 5.12, 9.29], [6.62, 4.04, 12.12], [-2.84, 6.91, 12.39], [-0.95, 4.62, 14.62], [-2.84, 6.33, 14.89], [-0.95, 7.39, 17.57], [4.73, 4.52, 17.84], [-0.95, 6.81, 20.07], [-2.84, 5.1, 20.34], [6.62, 4.04, 23.03], [-2.84, 6.91, 23.29], [-0.95, 4.62, 25.52], [-2.84, 6.33, 25.79], [-0.98, 7.79, 28.0], [4.76, 4.7, 28.74], [-1.12, 6.66, 30.76], [-3.16, 5.34, 31.1], [2.83, 2.82, 6.61], [0.94, 4.54, 6.82], [2.84, 2.26, 9.08], [-6.63, 5.12, 9.29], [2.84, 4.04, 12.12], [0.95, 2.34, 12.39], [-4.73, 4.62, 14.62], [0.95, 1.75, 14.89], [2.84, 2.82, 17.57], [0.95, 4.52, 17.84], [2.84, 2.23, 20.07], [-6.62, 5.1, 20.34], [2.84, 4.04, 23.03], [0.95, 2.34, 23.29], [-4.73, 4.62, 25.52], [0.95, 1.75, 25.79], [2.87, 3.04, 28.49], [0.89, 4.64, 28.65], [2.74, 2.58, 31.08], [1.56, 8.05, 32.07], [2.83, 7.39, 6.61], [-6.63, 4.54, 6.82], [2.84, 6.83, 9.08], [0.94, 5.12, 9.29], [-4.73, 4.04, 12.12], [0.95, 6.91, 12.39], [2.84, 4.62, 14.62], [0.95, 6.33, 14.89], [2.84, 7.39, 17.57], [-6.62, 4.52, 17.84], [2.84, 6.81, 20.07], [0.95, 5.1, 20.34], [-4.73, 4.04, 23.03], [0.95, 6.91, 23.29], [2.84, 4.62, 25.52], [0.95, 6.33, 25.79], [-4.92, 3.0, 28.3], [-6.68, 4.6, 28.89], [3.27, 6.68, 31.07], [0.6, 4.86, 31.14], [-0.95, 2.82, 6.61], [-2.84, 4.54, 6.82], [-0.95, 2.26, 9.08], [4.73, 5.12, 9.29], [-0.95, 4.04, 12.12], [-2.84, 2.34, 12.39], [6.62, 4.62, 14.62], [-2.84, 1.75, 14.89], [-0.95, 2.82, 17.57], [-2.84, 4.52, 17.84], [-0.95, 2.23, 20.07], [4.73, 5.1, 20.34], [-0.95, 4.04, 23.03], [-2.84, 2.34, 23.29], [6.62, 4.62, 25.52], [-2.84, 1.75, 25.79], [-1.04, 2.88, 28.64], [-2.99, 4.61, 28.68], [-0.87, 2.84, 31.26], [5.66, 4.78, 31.91], [1.9, 3.01, 47.09], [-0.94, 2.44, 46.69], [0.01, 4.16, 44.85], [0.96, 1.3, 44.26], [0.01, 4.15, 41.89], [-2.82, 3.58, 41.32], [1.91, 3.01, 39.51], [-0.93, 2.44, 38.94], [-1.89, 5.26, 36.54], [-0.93, 2.45, 35.97], [0.02, 4.19, 34.24], [0.88, 1.44, 33.18], [-1.89, 5.3, 47.09], [-4.72, 4.72, 46.69], [-3.78, 6.44, 44.85], [-2.83, 3.58, 44.26], [-3.77, 6.44, 41.89], [0.96, 1.3, 41.32], [-1.88, 5.3, 39.51], [-4.72, 4.72, 38.94], [1.9, 3.01, 36.5], [-4.7, 4.76, 36.06], [-3.79, 6.41, 34.27], [-2.89, 3.47, 33.28], [0.01, 8.72, 47.09], [4.74, 3.58, 46.69], [5.69, 5.3, 44.85], [-0.94, 7.01, 44.26], [5.69, 5.3, 41.89], [2.85, 4.72, 41.32], [0.01, 8.72, 39.51], [4.74, 3.58, 38.94], [3.79, 6.43, 36.54], [4.75, 3.52, 36.04], [5.61, 5.29, 34.35], [-0.91, 7.04, 33.54], [3.79, 6.44, 47.09], [0.95, 5.86, 46.69], [1.9, 7.58, 44.85], [2.85, 4.72, 44.26], [1.91, 7.58, 41.89], [-0.93, 7.01, 41.32], [3.8, 6.44, 39.51], [0.96, 5.87, 38.94], [0.02, 8.74, 36.55], [0.93, 5.83, 36.04], [1.91, 7.59, 34.47], [2.82, 4.74, 33.16]], "largest_force_eV_per_A": 0.066}, "notes_on_the_results": {"warnings": ["The joined cell has rearranged, moving an atom of Ge in GeSe by 1.9 Å, and another search could end elsewhere.", "The calculated cell of GeSe differs in shape from its measured one by over 5%, so the fit and the strains may not be the real crystal's."]}, "run_times": ["structure search with the learned potential PET-MAD and D3 (128 atoms): 292 s on 16 vCPUs (AMD EPYC).", "r²SCAN+rVV10 potentials and edges of a bulk crystal in our DFT code (8 atoms): 7 s on 16 vCPUs (AMD EPYC).", "HSE06 band edges of a bulk crystal in our DFT code (8 atoms): 10 s on 16 vCPUs (AMD EPYC).", "r²SCAN+rVV10 relaxation of a slab in our DFT code, 5 runs (48 to 128 atoms): 38 to 623 s each on 16 vCPUs (AMD EPYC, Intel Xeon).", "r²SCAN+rVV10 single point of a slab in our DFT code, 3 runs (48 to 128 atoms): 53 to 510 s each on 16 vCPUs (AMD EPYC, Intel Xeon).", "r²SCAN+rVV10 single point of a slab in our DFT code (48 atoms): 93 s on 16 vCPUs (AMD EPYC).", "r²SCAN+rVV10 single point of a slab in our DFT code (128 atoms): 157 s on 60 vCPUs (Intel Xeon)."]}